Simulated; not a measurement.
{"formula": "Y3AlSe6", "space_group": "Cmc2_1", "property": "large polarons", "method": {"name": "r²SCAN+rVV10, by Fröhlich's model and Feynman's solution of it, from the band masses, the Born charges and the vibrations at Γ, with the response to a field in r²SCAN", "program": "dft", "known_error": "In our tests on six simple semiconductors and halides, the electrons' coupling lay within 20% of the value that follows from measurements in five (listed by Devreese, arXiv:cond-mat/0004497) and was half of it in CuCl (whose measured phonon we took from memory), and holes, edges of d or f bands and compounds of Pb, Bi or Po weren't tested."}, "notes": ["Spin–orbit coupling is left out. Where an edge is made of the levels of Se, other than s levels, it can change that carrier's mass severalfold, and the other values change with the mass.", "Masses are in electron masses, at the polar phonons' energy from each band edge, and α is the Fröhlich coupling. The model leaves out short-range forces, which can trap a carrier whatever its α.", "Here k is in the reciprocal vectors of the cell that is given.", "The remaining notes are on the crystal's structure and ground state.", "The gap in r²SCAN+rVV10 is typically 20 to 30% too narrow, by our tests."], "values": {"electron_frohlich_coupling": 1.4, "electron_polaron_binding_meV": 42, "electron_polaron_mass_m_e": 0.87, "hole_frohlich_coupling": null, "hole_polaron_binding_meV": null, "hole_polaron_mass_m_e": null, "mean_longitudinal_polar_phonon_meV": 29}, "structure": {"cell": {"a": 11.152, "b": 13.795, "c": 6.698}, "sites": [["Y", "4a", 0, 0.0969, 0], ["Y", "8b", 0.183, 0.4014, 0.0986], ["Al", "4a", 0, 0.2973, 0.6368], ["Se", "4a", 0, 0.2813, 0.2836], ["Se", "4a", 0, 0.4585, 0.7785], ["Se", "8b", 0.1633, 0.0344, 0.2978], ["Se", "8b", 0.1668, 0.2321, 0.813]], "relaxed_in": "r²SCAN+rVV10", "starting_structure": "a calculated one from the Alexandria database"}, "ground_state": {"method": "r²SCAN+rVV10", "program": "dft", "energy_above_hull_meV_per_atom": 2, "magnetic_order": "none"}, "notes_on_the_results": {"notes": ["ε∞ is 6.64 and ε₀ is 12.7, and 1/ε∞ − 1/ε₀, as a mean over directions, is 0.0722. The longitudinal polar modes that screen most lie between 21 and 47 meV.", "Electrons, at the zone-boundary point k = (0, 1, 0): the conductivity mass is 0.60, and α uses ⟨√m⟩² = 0.80. Summed over the polar modes, α is 1.40, and with a mean phonon of 29 meV the length √(ħ/2mω) is 12.7 Å. The polaron is bound by 42.1 meV, and its mass is 0.87. With the band's anisotropy, the coupling is taken to add to the polaron's mass as α = 1.93 would in a round band. By direction and band, the masses run from about 0.25 to 2.8 or more, so one mass stands for them only roughly. Another valley at a point near k = (0.24, 0, 0.42), 0.12 eV further from the gap, is left out.", "Holes, at Γ: the conductivity mass is 0.56, and α uses ⟨√m⟩² = 0.72. Summed over the polar modes, α is 1.33, and with a mean phonon of 29 meV the length √(ħ/2mω) is 13.5 Å. The polaron is bound by 39.7 meV, and its mass is 0.79. With the band's anisotropy, the coupling is taken to add to the polaron's mass as α = 1.86 would in a round band. By direction and band, the masses run from about 0.28 to 4.8 or more, so one mass stands for them only roughly. None of these numbers for the holes counts as a value, since in r²SCAN+rVV10 another valley at the zone-boundary point k = (0, 1, 0), or a flat stretch of the band, lies within 0.05 eV of their edge, and the model leaves that out."]}, "run_times": {"this_property": ["r²SCAN+rVV10 finite-difference Γ-point phonons with their ground state (20 atoms, 32 k-points): 5.3 min on 16 vCPUs (Intel Xeon).", "r²SCAN DFPT permittivity and Born charges with their ground state (20 atoms, 32 k-points, 150-point k-mesh for the density and further k-points of its own for the field's response): 9 s on one H100 GPU.", "r²SCAN+rVV10 single point with band energies, 6 runs (20 atoms, 16 k-points): from 6 s (bands at 15 k-points) to 31 s (bands at 56 k-points) on 16 vCPUs, summing to 95 s.", "r²SCAN+rVV10 single point with band energies (20 atoms, 16 k-points, bands at 8 k-points): 18 s on 4 vCPUs (Intel Xeon).", "Together these used 1.9 vCPU-hours and 9 s of an H100."]}}